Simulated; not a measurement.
{"material": "amorphous As₄₃Se₅₇", "family": "selector and phase-change alloys", "design": {"base": "As", "second": "Se", "second_percent": 57, "third": null, "third_percent": 0, "fourth": null, "fourth_percent": 0}, "nominal_atomic_percent": {"As": 43.0, "Se": 57.0}, "method": "One cell of this glass, which learned potentials quenched from the melt and DFT then relaxed. One cell's values scatter about the glass's. The melts were cooled under a load, which was chosen to bring six trial glasses near their measured densities. So fast a quench leaves more disorder than a real glass has, and the composition may really crystallise or unmix. VASP then calculated the cells in r²SCAN+rVV10 at one k-point, without spin. A cell counts as relaxed if no force is over 0.15 eV/Å. A learned potential proposes how the ions follow a strain or a field, and directions in which it slides are pinned. That can leave one cell's modulus a fifth too high. The moduli are Voigt's averages, an upper bound. Neighbours are counted within 0.4 Å of the sum of their covalent radii but not across four-membered rings, and their means are over the atoms. The mean bond length averages each kind of bond's median. The formation energy is from the elements' crystals and molecules, whose runs had their own cutoff and k-meshes, with no correction. The electrons' responses are plain r²SCAN's. The spectrum is of independent electrons on a finer mesh, with the empty bands raised by HSE06's shift. Tauc's line is fitted where α is 100,000 to 400,000 per cm. The index is at 1550 nm, from that spectrum alone. The index leaves out the defects' absorption, below the Tauc gap or under 0.25 eV in r²SCAN. A nearly gapless cell's index can be a fifth from the others'.", "check_against_measurements": {"summary": "Against measurements on chalcogenide films and glasses, this method's mean error, and its root-mean-square error in a change, were: density 3% low and 4% (32 cases, and 1 with no value); Young's modulus 14% low and 20% (32 cases); index 7% high and 11% (18 cases); dielectric constant κ 4% high and 24% (8 cases, and 2 with no value); Tauc gap 22% low and 29% (27 cases). Over amorphous materials of all sorts, they were 1% high and 2% for 50 bond lengths, and 1% high and 13% for 53 coordination numbers. Between like materials the Tauc gap did no better than predicting no change. There were too few cases to judge dielectric constant κ. No formation energy or thermal conductivity was compared.", "properties": {"density": {"bar": "met", "least_change_taken_as_resolved": "10%"}, "Young's modulus": {"bar": "missed, with an error in a change of 20%, against a bar of 13% and 44% for predicting no change", "least_change_taken_as_resolved": "22%"}, "refractive index": {"bar": "missed, with an error in a change of 11%, against a bar of 3.5% and 22% for predicting no change", "least_change_taken_as_resolved": "13%"}, "mean bond length": {"bar": "missed, with an error in a change of 2.7% among films, against a bar of 2% and 22% for predicting no change", "least_change_taken_as_resolved": "4%"}, "mean coordination number": {"bar": "missed, with an error in a change of 13% (15% among films), against a bar of 10% and 69% for predicting no change", "least_change_taken_as_resolved": "17%"}}, "failed": {"Tauc gap, between like materials": "an error in a change of 29%, against a bar of 9% and 24% for predicting no change"}}, "atoms_in_the_cell": {"As": 42, "Se": 56}, "density_g_per_cm3": 4.416, "youngs_modulus_gpa": 14.582, "mean_coordination": 2.449, "mean_bond_length_angstrom": 2.433, "formation_energy_ev_per_atom": -0.022, "bulk_modulus_gpa": 13.556, "shear_modulus_gpa": 5.52, "failures": [], "structure_from_the_learned_potential": {"cubic_cell_side_angstrom": 14.16, "positions_angstrom": {"As": [[2.021, 6.802, 8.611], [5.693, 7.242, 2.919], [8.013, 6.08, 0.535], [9.737, 7.728, 5.754], [9.453, 0.074, 7.546], [4.484, 12.76, 4.172], [9.014, 1.666, 10.168], [11.512, 8.257, 8.897], [5.317, 12.1, 7.403], [0.336, 12.208, 3.982], [9.343, 0.257, 2.144], [14.045, 5.517, 11.749], [3.283, 9.924, 11.982], [11.602, 6.493, 0.886], [2.587, 8.147, 1.39], [7.892, 12.215, 0.073], [3.46, 3.575, 8.299], [11.622, 3.51, 10.425], [0.167, 1.816, 4.227], [13.564, 5.034, 1.329], [8.264, 2.224, 5.238], [13.709, 8.8, 2.993], [0.941, 12.872, 12.694], [7.261, 9.175, 7.33], [5.734, 10.207, 12.575], [7.08, 3.251, 12.83], [2.496, 8.13, 4.796], [13.506, 10.637, 11.294], [3.788, 1.981, 2.994], [5.346, 6.114, 6.793], [12.291, 0.098, 6.018], [11.418, 3.583, 5.912], [8.837, 9.522, 13.272], [2.916, 5.472, 6.708], [4.658, 3.891, 4.437], [2.338, 13.974, 8.321], [8.335, 12.296, 10.792], [11.169, 9.875, 0.108], [11.725, 12.414, 11.402], [3.953, 0.297, 12.612], [4.084, 7.814, 9.559], [3.765, 3.828, 13.152]], "Se": [[10.448, 2.075, 12.038], [13.385, 0.003, 11.553], [0.17, 3.19, 12.352], [2.094, 4.764, 9.874], [5.041, 8.49, 6.577], [8.433, 7.092, 7.717], [2.311, 6.326, 3.288], [5.591, 5.963, 9.204], [9.332, 10.086, 10.98], [5.554, 11.673, 0.333], [2.339, 10.392, 14.05], [6.548, 12.86, 5.488], [3.201, 0.528, 4.811], [6.727, 1.86, 10.885], [12.899, 3.069, 0.027], [6.301, 4.865, 2.993], [3.266, 7.481, 11.833], [0.197, 8.718, 5.301], [1.618, 2.984, 2.662], [9.337, 4.398, 5.019], [6.074, 2.744, 6.046], [3.445, 2.277, 11.317], [11.715, 0.272, 8.38], [12.322, 3.094, 3.696], [11.709, 7.452, 3.139], [2.622, 13.055, 10.943], [13.529, 9.626, 9.142], [5.338, 2.338, 0.132], [3.402, 11.565, 5.966], [2.075, 0.358, 14.129], [8.49, 12.136, 2.397], [0.652, 6.284, 13.881], [11.297, 9.271, 6.765], [13.839, 12.483, 6.311], [11.631, 5.61, 11.68], [10.196, 13.184, 5.437], [5.624, 5.113, 12.323], [4.669, 0.149, 8.309], [1.547, 1.984, 7.946], [8.236, 0.487, 14.154], [5.96, 11.817, 10.785], [7.959, 7.835, 2.211], [12.474, 5.996, 8.438], [4.788, 7.439, 0.693], [9.532, 3.813, 9.198], [9.939, 4.851, 1.284], [12.638, 8.88, 12.662], [3.079, 9.776, 3.1], [8.665, 12.087, 8.395], [13.496, 14.121, 2.89], [11.445, 12.203, 13.801], [7.583, 1.675, 2.991], [12.626, 10.972, 3.074], [8.787, 7.2, 12.692], [8.175, 9.479, 5.124], [12.668, 5.654, 6.11]]}}, "structure_relaxed_by_dft": {"cubic_cell_side_angstrom": 14.171, "positions_angstrom": {"As": [[1.966, 6.857, 8.685], [5.704, 7.197, 3.0], [8.032, 6.062, 0.669], [9.548, 7.782, 5.622], [9.414, 0.034, 7.621], [4.423, 12.765, 4.227], [9.124, 1.653, 10.15], [11.517, 8.419, 8.686], [5.337, 12.183, 7.425], [0.285, 12.268, 3.985], [9.403, 0.275, 2.245], [14.108, 5.529, 11.879], [3.331, 9.858, 12.063], [11.593, 6.483, 0.888], [2.689, 8.233, 1.37], [7.98, 12.207, 0.114], [3.333, 3.582, 8.304], [11.703, 3.565, 10.465], [0.157, 1.914, 4.169], [13.583, 5.128, 1.46], [8.271, 2.29, 5.27], [13.649, 8.877, 3.002], [0.89, 12.923, 12.616], [7.158, 9.232, 7.422], [5.796, 10.106, 12.678], [7.122, 3.092, 12.872], [2.471, 8.096, 4.8], [13.549, 10.767, 11.04], [3.77, 1.953, 3.035], [5.279, 6.108, 6.876], [12.307, 0.194, 6.033], [11.387, 3.633, 5.902], [9.12, 9.497, 13.428], [2.824, 5.537, 6.754], [4.572, 3.897, 4.445], [2.309, 13.998, 8.26], [8.201, 12.139, 10.784], [11.6, 9.63, 14.084], [11.703, 12.468, 11.416], [3.972, 0.212, 12.436], [4.096, 7.758, 9.673], [3.801, 3.635, 13.269]], "Se": [[10.533, 2.09, 12.036], [13.308, 0.114, 11.664], [0.311, 3.222, 12.577], [1.95, 4.776, 9.887], [4.924, 8.49, 6.689], [8.416, 7.182, 7.692], [2.389, 6.341, 3.228], [5.507, 5.84, 9.286], [9.419, 10.05, 11.092], [5.591, 11.845, 0.189], [2.361, 10.456, 14.089], [6.53, 12.918, 5.475], [3.126, 0.548, 4.85], [6.837, 1.742, 10.871], [12.944, 3.129, 0.149], [5.987, 4.763, 2.739], [3.324, 7.414, 11.946], [0.181, 8.694, 5.304], [1.618, 2.917, 2.5], [9.303, 4.472, 5.044], [6.071, 2.796, 6.043], [3.485, 2.278, 11.272], [11.688, 0.308, 8.398], [12.286, 3.161, 3.663], [11.609, 7.59, 3.105], [2.525, 13.035, 10.788], [13.498, 9.859, 8.823], [5.418, 2.025, 0.074], [3.386, 11.582, 6.057], [2.142, 0.318, 14.037], [8.487, 12.189, 2.472], [0.634, 6.399, 14.004], [11.317, 9.23, 6.489], [13.833, 12.565, 6.321], [11.68, 5.579, 11.829], [10.206, 13.3, 5.458], [5.634, 4.973, 12.499], [4.643, 0.215, 8.306], [1.44, 1.983, 7.92], [8.45, 0.449, 0.013], [5.933, 11.37, 10.624], [8.018, 7.739, 2.41], [12.514, 6.107, 8.399], [4.979, 7.67, 0.773], [9.628, 3.847, 9.227], [9.988, 4.814, 1.336], [12.626, 8.826, 12.059], [3.035, 9.816, 3.147], [8.7, 11.992, 8.401], [13.425, 0.021, 2.93], [11.78, 12.005, 13.797], [7.631, 1.723, 3.015], [12.54, 11.026, 3.175], [8.752, 7.186, 12.823], [8.022, 9.626, 5.186], [12.699, 5.673, 6.101]]}}, "run_times": ["melt and quench on a learned NEP in LAMMPS, and an anneal on PET-MAD-S 1.6, 6 runs (98 to 102 atoms): 964 to 1,169 s each on 4 vCPUs (AMD EPYC).", "r²SCAN+rVV10 relaxation in VASP, 6 runs (98 to 102 atoms): 335 to 1,030 s each on 16 vCPUs (AMD EPYC).", "r²SCAN response to a field in VASP, 3 runs (98 to 102 atoms): 1,243 to 3,345 s each on 16 vCPUs (AMD EPYC, Intel Xeon).", "r²SCAN+rVV10 elastic constants in VASP, 6 runs (98 to 102 atoms): 790 to 1,430 s each on 16 vCPUs (AMD EPYC).", "HSE06 levels in VASP, 4 runs (98 to 102 atoms): 122 to 321 s each on 16 vCPUs (AMD EPYC, Intel Xeon).", "r²SCAN optical spectrum in VASP, 4 runs (98 to 102 atoms): 360 to 776 s each on 16 vCPUs (AMD EPYC, Intel Xeon).", "r²SCAN+rVV10 force constants in VASP, 2 runs (102 atoms): 478 to 684 s each on 16 vCPUs (AMD EPYC).", "r²SCAN response to a field in VASP, with no result: 205 s on 16 vCPUs (AMD EPYC)."]}